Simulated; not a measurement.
{"formula": "Cs2SnGe3O9", "space_group": "P6_3/m", "property": "band gap", "method": {"name": "HSE06, without phonons or spin–orbit coupling, but for the values that name the coupling", "program": "dft"}, "notes": ["The change that spin–orbit coupling makes to the gap is from HSE06 made self-consistent with it."], "values": {"band_gap_eV": 4.7, "gap_type": "indirect", "valence_top_at": "M", "conduction_bottom_at": "Γ", "least_direct_gap_eV": 4.88, "least_direct_gap_at": "Γ", "band_gap_with_spin_orbit_eV": 4.7, "least_direct_gap_with_spin_orbit_eV": 4.87}, "structure": {"cell": {"a": 7.316, "c": 10.511}, "sites": [["Cs", "4f", "1/3", "2/3", 0.0592], ["Sn", "2b", 0, 0, 0], ["Ge", "6h", 0.3742, 0.2336, 0.25], ["O", "6h", 0.4951, 0.076, 0.25], ["O", "12i", 0.031, 0.2466, 0.6088]], "relaxed_in": "r²SCAN", "starting_structure": "a measured one from the Crystallography Open Database"}, "ground_state": {"method": "r²SCAN", "program": "dft", "energy_above_hull_meV_per_atom": 0, "band_gap_eV": 3.59, "band_gap_with_spin_orbit_eV": 3.59, "magnetic_order": "none"}, "notes_on_the_results": {"on_the_method": {"known_error": "In our tests on crystals other than halides to which it gave 4 to 6 eV, HSE06 missed 14 measured band gaps by 0.4 eV on average, nearly always too narrow, and 28 edges of absorption by as much, either way."}}, "run_times": {"this_property": ["HSE06 single point with band energies, 2 runs (30 atoms, 18 k-points): 37 s (bands at 2 k-points) and 38 s (bands at 1 k-point) on 16 vCPUs (AMD EPYC).", "HSE06+SOC single point with band energies (30 atoms, 18 k-points, bands at 1 k-point): 7.5 min on 16 vCPUs (AMD EPYC).", "Together these used 2.3 vCPU-hours."]}}